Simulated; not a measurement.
{"formula": "NiInSb", "space_group": "F-43m", "property": "relaxed structure and formation energy", "method": {"name": "r²SCAN", "program": "dft", "known_error": "On compounds other than oxides and halides in our tests, it missed measured formation enthalpies by 0.06 eV per atom and volumes by 1.6% on average. Its competing phases and elements may have used any of our builds. Put on one zero, their energies agreed within 0.13 meV per atom in nine of ten, but about one magnetic run in fifty ended in another state."}, "notes": ["A learned potential took the relaxation's first steps, and DFT finished it. No distortion of lower symmetry was looked for, except any that an order of spins or orbitals brings, so the crystal may be unstable against one.", "The values with spin–orbit coupling rest on a further run, with no atom moved. All the others leave it out.", "The hull is built from a list of measured and predicted phases of these elements, in the same method. Most of those were relaxed by a learned potential and then loosely by DFT, which in a few left the potential's cell as it was.", "In our tests the cohesive energies of 22 transition metals missed by 0.4 eV per atom on average, and a compound carries its elements' errors in proportion.", "The states at the Fermi level are averaged over about 0.1 eV.", "Our list of phases has no other structure of this formula, so none was compared."], "structure": {"cell": {"a": 6.22}, "sites": [["Ni", "4a", 0, 0, 0], ["In", "4c", 0.25, 0.25, 0.25], ["Sb", "4d", 0.75, 0.75, 0.75]], "relaxed_in": "r²SCAN", "before_relaxation": {"source": "a calculated one from the Open Quantum Materials Database", "space_group": "F-43m", "cell": {"a": 6.282}, "sites": [["Ni", "4a", 0, 0, 0], ["In", "4c", 0.25, 0.25, 0.25], ["Sb", "4d", 0.75, 0.75, 0.75]]}}, "values": {"formation_energy_eV_per_atom": -0.186, "energy_above_hull_meV_per_atom": 63, "cohesive_energy_eV_per_atom": 3.39, "band_gap_eV": 0.0, "states_at_fermi_level_per_eV_per_atom": 0.34, "unenhanced_sommerfeld_coefficient_mJ_per_K2_per_mol_of_atoms": 0.81, "density_g_per_cm3": 8.15, "volume_Å3_per_atom": 20.06, "magnetic_order": "none", "formation_energy_with_spin_orbit_eV_per_atom": -0.185, "band_gap_with_spin_orbit_eV": 0.0, "states_at_fermi_level_with_spin_orbit_per_eV_per_atom": 0.34, "dimensions_of_bonding": 3, "is_polar": false, "nearest_neighbours_Å": {"Ni–In": 2.69, "Ni–Sb": 2.69}, "neighbours": {"Ni": "4 Sb at 2.69 Å and 4 In at 2.69 Å", "In": "4 Ni at 2.69 Å and 6 Sb at 3.11 Å", "Sb": "4 Ni at 2.69 Å and 6 In at 3.11 Å"}, "lowest_mixture_of_other_formulas": [{"formula": "Ni4InSb3", "space_group": "Imm2", "share_of_atoms": 0.381, "formation_energy_eV_per_atom": -0.256, "structure_is_from": "our own calculations"}, {"formula": "InSb", "space_group": "F-43m", "share_of_atoms": 0.333, "formation_energy_eV_per_atom": -0.249, "structure_is_from": "the Materials Project"}, {"formula": "Ni6In5Sb", "space_group": "P-6m2", "share_of_atoms": 0.286, "formation_energy_eV_per_atom": -0.24, "structure_is_from": "our own calculations"}], "energy_above_that_mixture_meV_per_atom": 63}, "notes_on_the_results": {"notes": ["The formation energy is relative to ferromagnetic fcc Ni, tetragonal In and rhombohedral Sb.", "The relaxed crystal is itself among the listed phases, one from OQMD.", "No lower state came from starting with parallel spins."]}, "run_times": {"relaxation_and_ground_state": ["The learned potential PET-OMat, first guess at the structure, which DFT may not use (3 atoms): 8 s on 4 vCPUs (AMD EPYC).", "r²SCAN single point, 4 runs (3 atoms): from 3 s (8×8×8 k-mesh, light settings) to 4 s (8×8×8 k-mesh, spin-polarised, light settings) on 4 vCPUs, summing to 15 s.", "r²SCAN relaxation, 2 runs (3 atoms, 4 steps): 9 s (9×9×9 k-mesh) and 9 s (15×15×15 k-mesh) on 4 vCPUs.", "r²SCAN single point with band energies (3 atoms, 9×9×9 k-mesh, bands at 132 k-points): 6 s on 4 vCPUs (AMD EPYC 9R45).", "r²SCAN single point with density of states (3 atoms, 13×13×13 k-mesh): 10 s on 4 vCPUs (Intel Xeon 6975P-C).", "r²SCAN+SOC single point with density of states (3 atoms, 13×13×13 k-mesh): 32 s on 4 vCPUs (Intel Xeon Platinum 8375C).", "Together these used 5.9 vCPU-minutes."]}}